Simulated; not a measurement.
{"defect": "interstitial O", "place": "1.0 Å into the InP from interface 2, the lower cation-terminated (001) face of InP under Al₂O₃", "stack": "Al₂O₃ on In-terminated InP(001)", "series": ["interstitial O in a stack of Al₂O₃ on In-terminated InP(001), by its depth at interface 2, the lower cation-terminated (001) face of InP under Al₂O₃"], "model": "The clean cell has 262 atoms and is 11.8 × 11.8 Å in the plane. It repeats 19 Å of InP and 13 Å of amorphous Al₂O₃, with no vacuum. The cell is a periodic stack of 19 Å of InP(001), at its own r²SCAN lattice in the plane, and 13 Å of amorphous Al₂O₃, of about 3.2 g/cm³. The channel's two faces have 34 In–O and 2 In–H bonds. The film has just enough oxygen to close every shell. The learned potentials NEP89 and PET-MAD melted the film and cooled it over about 140 ps, with restraints that kept the faces' chosen bonds, the layers and a small dipole, and kept it from crystallising. It was chosen from several such quenches for a clean gap and a weak field in the channel, in r²SCAN, as Al₂O₃ on cation-terminated In₀.₅Ga₀.₅As(001), whose elements were then changed. r²SCAN made and undid 12 defects in it, to let it settle, and relaxed its atoms and its period. A real interface has many local structures, and this is only one model. The disorder of so small a cell leaves a built-in field of about 0.5 V/nm in the film, in HSE06, which shifts its levels with depth.", "method": "Plane-wave PAW DFT in our DFT code, with waves that fade out about a cutoff of 510 eV and end at 561, the one k-point (¼, ¼, ¼) and 0.01 eV of Gaussian smearing. The meta-GGA r²SCAN and the screened hybrid HSE06 each relaxed all the atoms, at a fixed lattice. The learned potential PET-MAD, which knows no charge, relaxed 78 starts near this site and proposed 22 forms. Rough neutral single points, and then the relaxed states' orbitals, suggested which charges could be stable with the Fermi level between about -1.3 and 2.9 eV on HSE06's scale below. No charge past ±4 was tried, nor past ±2 in a cell that differs from the clean one only by an O atom or an added H. r²SCAN relaxed the likeliest forms, and some that were built by rule, with the charge +2, +1, 0, −1 or −2. In each charge that it held, it also relaxed any new form among the lowest two that another learned potential found from those forms and 32 or more distortions. That search had two rounds, whose starts and forms are counted together, repeats included. The second had more and other distortions, and handed up to twice as many forms to r²SCAN. HSE06 relaxed the lowest of them and further starts, with the charge +2, +1, 0, −1 or −2. Each charge's lowest state was then solved again, in every functional, with a free spin and a search for lower electronic states. A charge counts only if it stays at the defect. Its periodic images are removed by this study's own solution of Komsa and Pasquarello's model, with a Gaussian charge and a fitted dipole between layers of calculated permittivity, lined up at the far atoms. As a check, HSE06 relaxed each state again in a cell of twice the area, without that search. A layer's band edges are calculated apart, in the same functional on a k-mesh, and lined up by the potential at its inner atoms. They are the bulk material's, and lack a thin layer's confinement, though a monolayer's are those of the lone sheet. A crystal's have r²SCAN's shift from spin–orbit coupling, which nothing else has, and a glass's lie in the tails of its bands. No energy has vibrations or temperature.", "known_errors": "Against 10 measured levels of dangling bonds at Si and SiC under SiO₂, HSE06 was 0.58 eV off on average (28% of the gap). That failed our check, as it did no better between like cases than predicting no change. On Si its +1/0 levels were on average 0.31 eV too low (28%), and its 0/−1 levels 0.13 eV too high (12%). On SiC those of a C adatom over a second-layer C, which may not be the measured centre, were 2.01 eV too high (62%). Against 46 measured levels of main-group defects in bulk crystals, placed in the middle of such stacks' channels, HSE06 gave a value for 43, and was 0.13 eV off on average (7% of the gap). That missed our marks, but beat predicting no change between like cases. Against 24 measured levels of transition metals placed likewise, HSE06 was 0.18 eV off on average (13% of the gap). That passed our check. Against 9 measured levels in insulators, which are less surely assigned, HSE06 gave a value for 7, and was 0.54 eV off on average (8% of the insulator's calculated gap), mostly too low. That missed our marks, but beat predicting no change between like cases. Against 36 measured valence offsets at insulators, HSE06 was 0.73 eV off on average (36% of their size), mostly too low. That missed our marks, but beat predicting no change between like cases. HSE06's isotropic hyperfine couplings were a median of 22% from 9 measured ones. That missed our marks, but beat predicting no change between like cases. This stack's HSE06 barrier for electrons from the valence edge of InP into amorphous Al₂O₃, as a mean over its interfaces, is 0.16 eV (4%) over the median of 2 laboratories' measurements, which span 0.6 eV. A 4×4 k-mesh moved r²SCAN's formation energies of seven defects by up to 0.03 eV (about 1%) in a stack on Si that is 12 Å wide, and a Si vacancy's by 0.18 eV (about 5%) in one of 11 Å. The search for forms had one round unless the method says two, and it can miss a lower one, above all in a glass. After one round, a harder search put some charge over 0.1 eV lower in r²SCAN in 18 of 70 random defects, by 0.55 eV on average (19% of those formation energies) and up to 1.3. After two, a third round did so in 8 of 50 others, by 0.47 eV on average (23% of those formation energies) and up to 1.0. A state with fewer than two unpaired electrons had our DFT code's light search for lower electronic states, and its standard one lowered none of 180 such states. In 139 defects, VASP's r²SCAN levels on the same structures differed by 0.02 eV on average (0.8% of the first layer's HSE06 gap).", "notes": ["In HSE06 these atoms have left their sites in the clean stack, by up to 1.5 Å: in charge +2, In7. The energies and levels of such a charge include that rearrangement.", "In HSE06's charge +1 the stack has rebonded well beyond the defect, and an atom over 5 Å away has moved by over 1 Å. Its energy and levels include that rearrangement.", "In HSE06's charge +2 and +1 the atoms that have moved or rebonded reach nearly or right across the cell, so that form may need its own periodic images. ", "At a level outside the gap of InP, one of the two charges would in time give its carrier to those bands. It stays at the defect here, since this thin cell's gap is wider or its own atoms hold it."], "conventions": "Edges, levels and orbitals count from each functional's own valence edge of InP, where that layer comes nearest to the defect. A formation energy has the Fermi level there, and exchanges atoms with O₂ molecules. Atoms keep their numbers in the clean stack. The near atoms' places count from the defect's centre, with z across the layers. Each is at its periodic image nearest that, so a bond may cross the cell's edge. An IAO charge is an atom's charge in our DFT code's intrinsic atomic orbitals. A distortion includes any shift of whole layers against each other, which so small a cell can exaggerate.", "band_edges_eV": {"HSE06": {"InP": {"valence": 0.0, "conduction": 1.32}, "amorphous Al₂O₃": {"valence": -1.3, "conduction": 4.14}}, "HISS": {"InP": {"valence": 0.0, "conduction": 1.7}, "amorphous Al₂O₃": {"valence": -1.75, "conduction": 4.76}}, "TASK": {"InP": {"valence": 0.0, "conduction": 1.78}, "amorphous Al₂O₃": {"valence": -0.83, "conduction": 5.28}}, "r²SCAN": {"InP": {"valence": 0.0, "conduction": 1.0}, "amorphous Al₂O₃": {"valence": -0.75, "conduction": 3.62}}, "G₀W₀ from HSE06, in the bulk crystal, on HSE06's scale, with no like correction to the defect's levels": {"known_error": "G₀W₀'s edges aren't shown to be better than the hybrids'. It has no vertex terms or vibrations, its gap of Si is 1.41 eV, or 26% over the 1.12 measured at room temperature, and a start from r²SCAN made seven crystals' gaps 6 to 15% narrower.", "InP": {"valence": -0.57, "conduction": 0.9}}}, "lowest held charges as the Fermi level rises through the gap of InP": {"HSE06": ["+2", "0"], "HISS": ["+2", "0"], "r²SCAN": ["+2", "0"]}, "charge_transition_levels": [{"charges": "+2/+1", "eV": {"HSE06": 1.54}, "against InP": {"over the conduction edge": ["HSE06", "HISS", "r²SCAN"], "in the gap": ["TASK"]}, "in_HSE06": {"both_charges_can_be_the_lowest": false, "mass_weighted_distortion_angstrom_root_u": 6.4, "note": "The two charges differ in their bonds, so the distortion and any relaxation energy include that rebonding, which may have a barrier.", "from the edges of InP, eV": {"over_valence": 1.54, "under_conduction": -0.22}, "from the edges of amorphous Al₂O₃, eV": {"over_valence": 2.84, "under_conduction": 2.6}, "at the fixed atoms of charge +1": {"vertical_level_eV": 0.78, "relaxation_energy_eV": 0.75}}}, {"charges": "+2/0", "eV": {"HSE06": 0.9, "HISS": 1.02, "TASK": 0.54, "r²SCAN": 0.67}, "against InP": {"in the gap": ["HSE06", "HISS", "TASK", "r²SCAN"]}, "in_HSE06": {"both_charges_can_be_the_lowest": true, "mass_weighted_distortion_angstrom_root_u": 28.1, "note": "The two charges differ in their bonds, so the distortion and any relaxation energy include that rebonding, which may have a barrier.", "from the edges of InP, eV": {"over_valence": 0.9, "under_conduction": 0.42}, "from the edges of amorphous Al₂O₃, eV": {"over_valence": 2.2, "under_conduction": 3.24}}}, {"charges": "+1/0", "eV": {"HSE06": 0.26, "TASK": -0.26}, "against InP": {"in the gap": ["HSE06", "HISS", "r²SCAN"], "under the valence edge": ["TASK"]}, "in_HSE06": {"both_charges_can_be_the_lowest": false, "mass_weighted_distortion_angstrom_root_u": 25.3, "note": "The two charges differ in their bonds, so the distortion and any relaxation energy include that rebonding, which may have a barrier.", "from the edges of InP, eV": {"over_valence": 0.26, "under_conduction": 1.06}, "from the edges of amorphous Al₂O₃, eV": {"over_valence": 1.56, "under_conduction": 3.88}}}, {"charges": "0/−1", "eV": {"HSE06": 1.99, "HISS": 2.35, "TASK": 1.89}, "against InP": {"over the conduction edge": ["HSE06", "HISS", "TASK", "r²SCAN"]}, "in_HSE06": {"both_charges_can_be_the_lowest": false, "mass_weighted_distortion_angstrom_root_u": 6.0, "that without the shift of the whole InP against the rest": 5.1, "note": "The two charges differ in their bonds, so the distortion and any relaxation energy include that rebonding, which may have a barrier.", "from the edges of InP, eV": {"over_valence": 1.99, "under_conduction": -0.67}, "from the edges of amorphous Al₂O₃, eV": {"over_valence": 3.29, "under_conduction": 2.15}, "at the fixed atoms of charge −1": {"vertical_level_eV": 1.38, "relaxation_energy_eV": 0.61}, "eV in a cell of twice the area": 2.04}}, {"charges": "0/−2", "against InP": {"over the conduction edge": ["HSE06", "HISS", "TASK", "r²SCAN"]}, "in_HSE06": {"both_charges_can_be_the_lowest": true, "mass_weighted_distortion_angstrom_root_u": 15.5, "note": "The two charges differ in their bonds, so the distortion and any relaxation energy include that rebonding, which may have a barrier.", "from the edges of InP, eV": {"under_conduction": -0.64}, "from the edges of amorphous Al₂O₃, eV": {"over_valence": 3.26}, "eV in a cell of twice the area": 2.03}}, {"charges": "−1/−2", "against InP": {"over the conduction edge": ["HSE06", "HISS", "r²SCAN"], "in the gap": ["TASK"]}, "in_HSE06": {"both_charges_can_be_the_lowest": false, "mass_weighted_distortion_angstrom_root_u": 11.3, "note": "The two charges differ in their bonds, so the distortion and any relaxation energy include that rebonding, which may have a barrier.", "from the edges of InP, eV": {"under_conduction": -0.61}, "from the edges of amorphous Al₂O₃, eV": {"over_valence": 3.23, "under_conduction": 2.2}, "at the fixed atoms of charge −2": {"vertical_level_eV": 1.09, "relaxation_energy_eV": 0.84}, "eV in a cell of twice the area": 2.02}}], "U = E(q+1) + E(q−1) − 2E(q), in eV, by q": {"0": {"HSE06": 1.73, "TASK": 2.15}, "−1": {"HSE06": -0.06, "HISS": -0.05, "TASK": -0.2, "r²SCAN": -0.02}}, "charge_states": [{"charge": "+2", "formation_energy_eV": {"HSE06": -3.57, "HISS": -4.1, "r²SCAN": -3.2}, "in_HSE06": {"net_spin_moment_mu_B": 0, "atoms": [{"atom": "O263", "bonds_angstrom": {"P15": 1.63, "In7": 2.161, "In8": 2.236}, "bond_angles_degrees": [95.8, 123.0, 124.4], "iao_charge": -0.81}, {"atom": "In1", "bonds_angstrom": {"O119": 2.081, "O251": 2.101, "P9": 2.581, "P16": 2.625}, "bond_angles_degrees": [85.0, 100.9, 103.9, 106.1, 106.4, 147.7], "iao_charge": 0.89, "iao_charge_in_the_clean_stack": 0.93}, {"atom": "O121", "bonds_angstrom": {"Al258": 1.795, "Al197": 1.802, "In2": 2.184}, "bond_angles_degrees": [91.9, 113.0, 127.4], "iao_charge": -0.87, "iao_charge_in_the_clean_stack": -0.89}, {"atom": "In2", "bonds_angstrom": {"H122": 1.704, "O118": 2.114, "O121": 2.184, "P9": 2.51}, "bond_angles_degrees": [76.6, 90.4, 100.7, 120.3, 120.6, 132.0], "iao_charge": 0.78, "iao_charge_in_the_clean_stack": 0.62}, {"atom": "P10", "bonds_angstrom": {"P15": 2.192, "In21": 2.601, "In20": 2.622}, "bond_angles_degrees": [99.4, 104.3, 104.3], "iao_charge": -0.3, "iao_charge_in_the_clean_stack": -0.36}, {"atom": "In7", "bonds_angstrom": {"O127": 2.035, "O117": 2.055, "O128": 2.144, "O263": 2.161, "O169": 2.42}, "iao_charge_in_the_clean_stack": 0.88}, {"atom": "P15", "bonds_angstrom": {"O263": 1.63, "P10": 2.192, "In23": 2.597, "In24": 2.602}, "bond_angles_degrees": [103.5, 105.7, 108.4, 110.9, 111.9, 115.7], "iao_charge": 0.51, "iao_charge_in_the_clean_stack": -0.35}, {"atom": "In8", "bonds_angstrom": {"O120": 2.018, "O128": 2.13, "O263": 2.236, "O175": 2.313, "P16": 2.515}, "iao_charge": 1.03, "iao_charge_in_the_clean_stack": 0.82}], "new_bonds_angstrom": {"In3–O118": 2.16, "In7–O169": 2.42, "In7–O263": 2.16, "In8–O175": 2.31, "In8–O263": 2.24, "P15–O263": 1.63, "O165–Al213": 2.1}, "broken_bonds_angstrom": {"In1–O121": 2.95, "In2–P10": 4.06, "In7–P10": 3.75, "In7–P15": 3.36, "In8–P15": 3.41}, "largest_move_of_a_host_atom_angstrom": {"within 5 Å": 1.55, "beyond": 0.52}, "included_correction_for_periodic_images_eV": 0.14, "near_atoms_angstrom": {"O263": [0.23, 0.35, 0.09], "P15": [-0.21, -0.18, 1.56], "In7": [0.81, -0.93, -1.55], "In8": [1.84, -0.23], "P10": [-1.74, 1.13], "O127": [-0.94, -0.52, -2.5], "O128": [2.64, -1.03], "Al187": [-1.89, 0.98, -2.72], "O175": [1.56, 1.82, -2.53], "O120": [0.59, 3.37, -0.75], "In24": [1.89, -1.19, 2.72], "In23": [-1.1, 1.9, 2.83], "O117": [-2.89, -1.98], "O124": [-2.97, 1.88], "O169": [1.72, -0.28, -3.7], "Al140": [3.01, 0.68, -2.79], "P14": [3.32, -2.55, 1.09], "H122": [-3.0, -3.35, -0.73], "In21": [-0.88, -3.8, 2.49], "In20": [-3.78, -1.06, 2.56], "P16": [3.49, 3.28, 1.04], "In2": [-4.55, -4.03, -0.61], "O119": [-5.16, 3.2, -1.01], "O118": [5.56, -2.94], "O251": [4.47, 4.15, -2.52], "In1": [5.13, 4.54, -0.57], "Al197": [4.98, -4.2, -2.35], "Al258": [-4.16, -5.55, -3.54], "O121": [-5.36, -5.23, -2.25], "P9": [-5.58, -5.6, 1.06]}}}, {"charge": "+1", "formation_energy_eV": {"HSE06": -2.04, "HISS": -2.23, "r²SCAN": -1.99}, "in_HSE06": {"net_spin_moment_mu_B": 1, "atoms": [{"atom": "O263", "bonds_angstrom": {"P15": 1.618, "In8": 2.167, "In7": 2.312}, "bond_angles_degrees": [99.0, 101.7, 125.7], "iao_charge": -0.82}, {"atom": "In7", "bonds_angstrom": {"O127": 2.1, "O117": 2.139, "O263": 2.312, "O128": 2.338}, "bond_angles_degrees": [74.3, 89.0, 99.3, 104.4, 119.6, 166.5], "iao_charge": 0.93, "iao_charge_in_the_clean_stack": 0.88}, {"atom": "In1", "bonds_angstrom": {"O119": 2.086, "O251": 2.099, "P9": 2.593, "P16": 2.619}, "bond_angles_degrees": [85.0, 101.0, 102.9, 106.3, 106.4, 148.0], "iao_charge": 0.89, "iao_charge_in_the_clean_stack": 0.93}, {"atom": "O121", "bonds_angstrom": {"Al258": 1.798, "Al197": 1.805, "In2": 2.193}, "bond_angles_degrees": [91.0, 113.9, 128.0], "iao_charge": -0.87, "iao_charge_in_the_clean_stack": -0.89}, {"atom": "In2", "bonds_angstrom": {"H122": 1.705, "O118": 2.108, "O121": 2.193, "P9": 2.512}, "bond_angles_degrees": [77.0, 90.0, 100.8, 120.6, 121.4, 131.2], "iao_charge": 0.78, "iao_charge_in_the_clean_stack": 0.62}, {"atom": "P10", "bonds_angstrom": {"P15": 2.218, "In21": 2.614, "In20": 2.661}, "bond_angles_degrees": [97.4, 103.1, 104.8], "iao_charge": -0.26, "iao_charge_in_the_clean_stack": -0.36}, {"atom": "P15", "bonds_angstrom": {"O263": 1.618, "P10": 2.218, "In23": 2.56, "In24": 2.588}, "bond_angles_degrees": [99.5, 103.2, 108.3, 113.5, 114.9, 116.8], "iao_charge": 0.53, "iao_charge_in_the_clean_stack": -0.35}, {"atom": "In8", "bonds_angstrom": {"O120": 2.028, "O128": 2.108, "O263": 2.167, "O175": 2.295, "P16": 2.532}, "iao_charge": 1.04, "iao_charge_in_the_clean_stack": 0.82}], "new_bonds_angstrom": {"In3–O118": 2.2, "In7–O128": 2.34, "In7–O263": 2.31, "In8–O263": 2.17, "P10–P15": 2.22, "P15–O263": 1.62, "O165–Al213": 2.08, "Al220–O228": 1.98}, "broken_bonds_angstrom": {"In1–O121": 2.96, "In2–P10": 4.12, "In7–P10": 3.19, "In7–P15": 3.08, "In8–P15": 3.38}, "largest_move_of_a_host_atom_angstrom": {"within 5 Å": 1.13, "beyond": 1.51}, "hirshfeld_spins": {"In7": 0.33, "O117": 0.08, "In20": 0.07}, "hyperfine_couplings_MHz": [{"atom": "In7", "isotope": "In-115", "isotropic": 6306.6, "principal_values": [6248.3, 6256.1, 6415.5]}, {"atom": "In20", "isotope": "In-115", "isotropic": 1006.9, "principal_values": [982.6, 985.1, 1053.1]}, {"atom": "P10", "isotope": "P-31", "isotropic": 469.6, "principal_values": [432.1, 471.7, 505.0]}, {"atom": "O117", "isotope": "O-17", "isotropic": -114.8, "principal_values": [-139.1, -102.6, -102.6]}], "localised_orbitals": [{"eV": 0.94, "spin": "up", "filling": 1.0, "share_on_the_near_atoms": 0.56, "largest_shares": {"In7": 0.29, "P10": 0.09, "O117": 0.08, "In20": 0.07}}], "near_atoms_angstrom": {"O263": [0.11, 0.66, 0.19], "P15": [-0.19], "In7": [0.6, -1.15, -1.16], "P10": [-1.63, -1.66, 1.07], "In8": [1.84, 1.89, -0.26], "O127": [-0.89, -0.51, -2.49], "O128": [-0.98], "Al187": [0.97, -2.7], "In24": [1.89, -1.16, 2.67], "O175": [1.54, 1.82, -2.53], "O120": [0.72, 3.5, -0.79], "In23": [-1.13, 1.94, 2.9], "O117": [1.36, -2.95, -2.04], "O124": [-2.97, -1.7], "Al140": [2.93, 0.62, -2.76], "O169": [1.73, -0.28, -3.76], "P14": [3.33, -2.58, 1.12], "H122": [-3.01, -3.31, -0.71], "In21": [-0.86, -3.74, 2.45], "In20": [-3.77, -1.06, 2.53], "P16": [3.49, 3.3, 1.05], "In2": [-4.57, -4.0, -0.6], "O119": [-5.15, 3.21, -1.0], "O118": [5.53, -2.94], "O251": [4.46, 4.14, -2.52], "In1": [5.12, 4.55, -0.57], "Al197": [4.97, -4.2, -2.34], "Al258": [-4.17, -5.56, -3.54], "O121": [-5.36, -5.22, -2.24], "P9": [-5.56, -5.59, 1.06]}}, "higher_forms_without_the_electronic_search": {"r²SCAN": [{"eV_higher": 0.22, "net_spin_moment_mu_B": 1, "new_bonds_angstrom": {"In2–O121": 2.36, "In5–H122": 1.99, "In7–O263": 2.08, "In8–In23": 2.99, "P15–O128": 1.56, "P15–O263": 1.54, "O165–Al213": 2.16}, "broken_bonds_angstrom": {"In3–O128": 2.83, "In7–P15": 3.37, "In8–O128": 3.12, "P15–In23": 3.71}}, {"eV_higher": 0.31, "net_spin_moment_mu_B": 1, "new_bonds_angstrom": {"In7–O263": 2.13, "P15–O263": 1.56, "O165–Al213": 2.27}, "broken_bonds_angstrom": {"In7–P15": 3.53}}]}}, {"charge": "0", "formation_energy_eV": {"HSE06": -1.78, "HISS": -2.06, "r²SCAN": -1.86}, "in_HSE06": {"net_spin_moment_mu_B": 0, "atoms": [{"atom": "O263", "bonds_angstrom": {"P15": 1.574, "In7": 2.06}, "bond_angles_degrees": [145.3], "iao_charge": -0.87}, {"atom": "In7", "bonds_angstrom": {"O127": 2.024, "O263": 2.06, "O117": 2.128, "P10": 2.577}, "bond_angles_degrees": [89.9, 97.8, 98.3, 115.8, 121.6, 127.8], "iao_charge_in_the_clean_stack": 0.88}, {"atom": "P15", "bonds_angstrom": {"O263": 1.574, "In8": 2.5, "In23": 2.527, "In24": 2.53}, "bond_angles_degrees": [100.6, 105.6, 107.9, 112.6, 113.6, 115.3], "iao_charge": 0.43, "iao_charge_in_the_clean_stack": -0.35}], "new_bonds_angstrom": {"In7–O263": 2.06, "P15–O263": 1.57}, "broken_bonds_angstrom": {"In7–P15": 3.47}, "largest_move_of_a_host_atom_angstrom": {"within 5 Å": 0.44, "beyond": 0.22}, "included_correction_for_periodic_images_eV": 0.0, "near_atoms_angstrom": {"O263": [0.0, 0.0, 0.0], "P15": [0.67, 0.62], "In7": [-0.65, -1.74, -0.9], "O127": [-1.2, -0.68, -2.54], "In8": [2.24, 2.26, 0.22], "O128": [3.19, 0.91, -0.96], "In24": [2.06, -1.04, 2.6], "In23": [-0.86, 2.75], "O175": [1.24, 1.9, -2.66], "P10": [-2.36, -2.44, 0.89], "O117": [0.87, -2.93, -1.8], "Al187": [-2.07, 0.84, -2.85], "O124": [-3.08, 1.66], "Al140": [2.75, 0.78, -2.71], "O120": [1.1, 3.74, -0.68], "O169": [-0.17, -3.73], "P14": [3.44, -2.45, 0.96]}}, "change of HSE06's formation energy in a cell of twice the area, eV": -0.08, "higher_forms_without_the_electronic_search": {"HSE06": [{"eV_higher": 0.04, "net_spin_moment_mu_B": 0, "new_bonds_angstrom": {"In7–O263": 2.06, "P15–O263": 1.58, "O165–Al213": 2.12, "Al218–O254": 2.03, "Al220–O228": 2.1}, "broken_bonds_angstrom": {"In7–P15": 3.47, "O132–Al152": 2.55}}], "r²SCAN": [{"eV_higher": 0.04, "net_spin_moment_mu_B": 0, "new_bonds_angstrom": {"In7–O263": 2.07, "O165–Al213": 2.1, "Al218–O254": 2.02, "Al220–O228": 2.08}, "broken_bonds_angstrom": {"In7–P15": 3.45, "O132–Al152": 2.55}}, {"eV_higher": 0.82, "net_spin_moment_mu_B": 0, "new_bonds_angstrom": {"In7–O263": 2.07, "In8–In23": 2.85, "P15–O128": 1.56, "P15–O263": 1.55}, "broken_bonds_angstrom": {"In3–O128": 2.71, "In7–P15": 3.31, "In8–O128": 3.32, "P15–In23": 3.64}}, {"eV_higher": 1.09, "net_spin_moment_mu_B": 0, "new_bonds_angstrom": {"In2–O121": 2.23, "In8–O175": 2.36, "In8–O263": 2.15, "P10–P15": 2.26, "O165–Al213": 2.04, "Al220–O228": 2.02}, "broken_bonds_angstrom": {"In1–O121": 2.83, "In2–P10": 4.08, "In7–P10": 2.98, "In7–P15": 3.02, "In8–P15": 3.33}}, {"eV_higher": 3.33, "net_spin_moment_mu_B": 0, "new_bonds_angstrom": {"O175–O263": 1.51}}]}}, {"charge": "−1", "formation_energy_eV": {"HSE06": 0.21, "HISS": 0.29, "r²SCAN": -0.25}, "in_HSE06": {"net_spin_moment_mu_B": 1, "atoms": [{"atom": "O263", "bonds_angstrom": {"P15": 1.573, "In7": 2.129}, "bond_angles_degrees": [130.3], "iao_charge": -0.86}, {"atom": "In7", "bonds_angstrom": {"O127": 2.075, "O263": 2.129, "O117": 2.244, "P10": 2.744}, "bond_angles_degrees": [85.4, 90.5, 95.9, 111.7, 128.7, 134.4], "iao_charge": 0.84, "iao_charge_in_the_clean_stack": 0.88}, {"atom": "P15", "bonds_angstrom": {"O263": 1.573, "In8": 2.495, "In23": 2.511, "In24": 2.543}, "bond_angles_degrees": [101.2, 105.5, 108.9, 110.6, 112.1, 117.4], "iao_charge": 0.44, "iao_charge_in_the_clean_stack": -0.35}], "new_bonds_angstrom": {"In7–O263": 2.13, "P15–O263": 1.57, "O165–Al213": 2.29}, "broken_bonds_angstrom": {"In7–P15": 3.37}, "largest_move_of_a_host_atom_angstrom": {"within 5 Å": 0.45, "beyond": 0.3}, "hirshfeld_spins": {"In7": 0.32, "P10": 0.12, "O117": 0.09}, "hyperfine_couplings_MHz": [{"atom": "In7", "isotope": "In-115", "isotropic": 5639.7, "principal_values": [5589.9, 5606.0, 5723.1]}, {"atom": "P10", "isotope": "P-31", "isotropic": 828.2, "principal_values": [798.2, 811.5, 875.0]}, {"atom": "In20", "isotope": "In-115", "isotropic": 680.9, "principal_values": [660.2, 664.8, 717.7]}, {"atom": "O117", "isotope": "O-17", "isotropic": -137.4, "principal_values": [-162.8, -124.9, -124.6]}], "localised_orbitals": [{"eV": 1.55, "spin": "up", "filling": 1.0, "share_on_the_near_atoms": 0.61, "largest_shares": {"In7": 0.29, "P10": 0.14, "O117": 0.09}}], "near_atoms_angstrom": {"O263": [-0.23, 0.24], "P15": [0.57, 0.72, 1.26], "In7": [-0.43, -0.85], "O127": [-1.16, -0.72, -2.53], "In8": [2.24, 2.25, 0.22], "In24": [-1.02, 2.52], "O128": [3.17, 0.87, -0.94], "P10": [-2.43, 0.93], "O175": [1.26, 1.86, -2.65], "Al187": [-2.03, 0.8, -2.82], "In23": [-0.91, 2.04, 2.79], "O117": [1.11, -2.92, -1.95], "O124": [-3.07, 1.64], "Al140": [2.78, 0.75, -2.7], "O120": [1.11, 3.74, -0.7], "O169": [1.65, -3.74], "P14": [3.43, -2.45, 1.0]}}, "change of HSE06's formation energy in a cell of twice the area, eV": -0.03, "higher_forms_without_the_electronic_search": {"r²SCAN": [{"eV_higher": 0.36, "net_spin_moment_mu_B": 1, "new_bonds_angstrom": {"In7–O263": 2.44, "P15–O263": 1.64, "O165–Al213": 2.11, "Al187–O263": 1.86, "Al218–O254": 1.88, "Al220–O228": 2.01}, "broken_bonds_angstrom": {"In7–P15": 3.31, "Al187–O254": 2.94}}, {"eV_higher": 0.51, "net_spin_moment_mu_B": 1, "new_bonds_angstrom": {"In8–O175": 2.43, "O165–Al213": 2.13, "Al187–O263": 1.94, "Al220–O228": 2.02}, "broken_bonds_angstrom": {"P15–In24": 3.17}}]}}, {"charge": "−2", "in_HSE06": {"net_spin_moment_mu_B": 0, "atoms": [{"atom": "O263", "bonds_angstrom": {"P15": 1.575, "In7": 2.266}, "bond_angles_degrees": [107.8], "iao_charge": -0.88}, {"atom": "In7", "bonds_angstrom": {"O127": 2.126, "O263": 2.266, "O117": 2.377, "P10": 2.901, "In24": 3.051}, "iao_charge": 0.69, "iao_charge_in_the_clean_stack": 0.88}, {"atom": "P15", "bonds_angstrom": {"O263": 1.575, "In23": 2.472, "In8": 2.487, "In24": 2.543}, "bond_angles_degrees": [104.0, 104.9, 107.0, 107.2, 114.2, 118.5], "iao_charge": 0.44, "iao_charge_in_the_clean_stack": -0.35}, {"atom": "In24", "bonds_angstrom": {"P15": 2.543, "P14": 2.552, "P29": 2.577, "In7": 3.051}, "bond_angles_degrees": [67.3, 95.0, 111.7, 115.0, 116.4, 131.8], "iao_charge": 0.15, "iao_charge_in_the_clean_stack": 0.31}, {"atom": "P32", "bonds_angstrom": {"In40": 2.53, "In35": 2.542, "In19": 2.549}, "bond_angles_degrees": [101.2, 102.6, 103.2], "iao_charge": -0.37, "iao_charge_in_the_clean_stack": -0.32}], "new_bonds_angstrom": {"In7–In24": 3.05, "In7–O263": 2.27, "P15–O263": 1.57, "O165–Al213": 2.24}, "broken_bonds_angstrom": {"In7–P15": 3.13, "In24–P32": 3.18}, "largest_move_of_a_host_atom_angstrom": {"within 5 Å": 0.87, "beyond": 0.34}, "localised_orbitals": [{"eV": 1.23, "spin": "both", "filling": 1.0, "share_on_the_near_atoms": 0.63, "largest_shares": {"In7": 0.23, "P10": 0.14, "In24": 0.09, "P15": 0.09}}], "included_correction_for_periodic_images_eV": 0.19, "near_atoms_angstrom": {"O263": [-0.6, 0.65], "P15": [0.36, 0.96, 1.2], "In7": [-0.18, -0.69], "In24": [1.44, -1.24, 1.88], "O127": [-1.09, -0.75, -2.47], "In8": [2.23, 2.27, 0.22], "O128": [3.16, 0.85, -0.92], "O175": [1.84, -2.64], "P10": [-2.47, -2.26, 0.91], "Al187": [-1.99, 0.77, -2.74], "In23": [-0.97, 2.88], "O117": [1.14, -2.99], "O124": [-3.07, 1.63, -1.7], "Al140": [2.8, 0.74, -2.68], "O120": [1.18, 3.81, -0.74], "O169": [1.67, -0.23, -3.72], "P14": [3.48, -2.48, 0.98], "P29": [0.42, -2.43, 3.93], "P32": [3.3, 0.44, 3.84], "In19": [4.94, 2.01, 2.67], "In40": [2.09, 5.43], "In35": [4.86, -0.85, 5.38]}}, "higher_forms_without_the_electronic_search": {"HSE06": [{"eV_higher": 0.31, "net_spin_moment_mu_B": 0, "new_bonds_angstrom": {"In7–O263": 2.16, "In8–O175": 2.38, "In8–O263": 2.26, "Al187–O263": 1.74, "Al220–O228": 2.11}, "broken_bonds_angstrom": {"Al187–O254": 2.71}}], "r²SCAN": [{"eV_higher": 0.17, "net_spin_moment_mu_B": 0, "new_bonds_angstrom": {"In8–O175": 2.37, "In8–O263": 2.27, "O165–Al213": 2.27, "Al187–O263": 1.75, "Al220–O228": 2.11}, "broken_bonds_angstrom": {"Al187–O254": 2.71}}]}}], "to_add_to_HSE06's_formation_energies_eV": {"with O from amorphous Al₂O₃ that is in equilibrium with the element Al": 5.0}, "agreement_of_the_functionals": {"formation_energies_of_one_sign": "4 of 5"}, "run_times": ["r²SCAN relaxation in our DFT code (262 atoms): 101 s on 16 vCPUs (AMD EPYC).", "search of the defect's forms with the learned potential PET-MAD, 2 runs (263 atoms): 291 to 380 s each on 16 vCPUs (Intel Xeon).", "r²SCAN single point with a search for lower states in our DFT code (262 atoms): 168 s on 16 vCPUs (AMD EPYC).", "r²SCAN rough single points on the proposed forms in our DFT code, 3 runs (263 atoms): 146 to 181 s each on 16 vCPUs (AMD EPYC 9755, Intel Xeon 6975P-C).", "r²SCAN relaxation in our DFT code, 27 runs (262 to 263 atoms): 12 to 35 s each on one H100.", "relaxations with a learned potential, and not DFT, 8 runs (263 atoms): 8 to 18 s each on one shared H100.", "r²SCAN single point with a search for lower states in our DFT code, 6 runs (263 atoms): 14 to 22 s each on one H100.", "HSE06 relaxation in our DFT code (262 atoms): 233 s on 32 vCPUs (AMD EPYC).", "HSE06 single point with a search for lower states in our DFT code (262 atoms): 54 s on one H200.", "HSE06 relaxation in our DFT code, 13 runs (263 to 525 atoms): 20 to 126 s each on one H100.", "HSE06 single point with a search for lower states in our DFT code, 8 runs (263 atoms): 45 to 69 s each on one H100.", "HISS single point with a search for lower states in our DFT code, 5 runs (263 atoms): 68 to 90 s each on one H100.", "HISS single point with a search for lower states in our DFT code (262 atoms): 61 s on one H200.", "TASK single point with a search for lower states in our DFT code, 5 runs (263 atoms): 13 to 24 s each on one H100.", "TASK single point with a search for lower states in our DFT code (262 atoms): 163 s on 16 vCPUs (AMD EPYC).", "HSE06 relaxation in our DFT code (524 atoms): 54 s on one H200."]}